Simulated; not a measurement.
{"formula": "Rb2CuBrCl3", "space_group": "Aea2", "property": "refractive index and optical absorption", "method": {"name": "r²SCAN+rVV10 by independent particles, moved to HSE06's gap, without excitons, local fields, phonons or spin–orbit coupling", "program": "dft", "known_error": "We have no test on magnets, and in our tests on 54 other crystals with direct gaps over 1.2 eV, it missed the refractive index measured below the gap by 3% on average."}, "notes": ["The onsets share the error of HSE06's gap. In our tests on 44 magnetic insulators of 3d metals, HSE06 missed the measured gap, mostly an edge of absorption, by 0.7 eV on average, and was usually too wide.", "The remaining notes are on the crystal's structure and ground state.", "Without a U, the gap in r²SCAN+rVV10 of a compound with moments on an open d shell can be several times too narrow.", "r²SCAN+rVV10 can choose the wrong magnetic order, or give one to a crystal that really has none."], "caution": "Some of these results are doubtful; see the notes after them.", "values": {"refractive_index_at_long_wavelengths": 1.83, "electronic_permittivity": 3.35, "refractive_index_at_589_nm": 1.97, "refractive_index_at_589_nm_by_polarisation": {"along a": 2.02, "along b": 2.02, "along c": 1.87}, "birefringence_at_long_wavelengths": 0.049, "birefringence_at_589_nm": 0.153, "abbe_number": null, "onset_of_direct_absorption_at_1_per_μm_eV": 2.8, "onset_above_band_gap_eV": 0.35, "onset_of_direct_absorption_at_10_per_μm_eV": 2.85, "direct_absorption_at_589_nm_per_μm": 0, "efficiency_of_an_ideal_solar_cell_0.5_μm_thick_by_direct_absorption_percent": 7.3}, "structure": {"cell": {"a": 7.079, "b": 7.079, "c": 15.933}, "sites": [["Rb", "4a", 0, 0, 0], ["Rb", "4a", 0, 0, 0.274], ["Cu", "4a", 0, 0, 0.6312], ["Br", "4a", 0, 0, 0.7904], ["Cl", "4a", 0, 0, 0.4833], ["Cl", "8b", 0.2263, 0.2263, 0.634]], "relaxed_in": "r²SCAN+rVV10", "starting_structure": "a calculated one from the Materials Project"}, "ground_state": {"method": "r²SCAN+rVV10", "program": "dft", "energy_above_hull_meV_per_atom": 2, "magnetic_order": "antiferromagnetic", "kind_of_order_is_decided_in_this_method": false}, "notes_on_the_results": {"notes": ["Every transition is moved up by 1.64 eV, which makes the least direct gap 2.46 eV, as in HSE06. That is also its band gap, to within 0.02 eV.", "The transition across r²SCAN+rVV10's least direct gap is forbidden or nearly so: its Kane energy 2|p|²/m is under 0.01 eV. The first transition at that point whose mean Kane energy is 1 eV or more lies 2.54 eV higher.", "Direct absorption that is under 1 per μm, but can still matter in a thick piece, begins at the least direct gap of 2.46 eV.", "The polarisations' onsets lie close together: their spread, from where one reaches 1 per μm to where all do, is 0.01 eV.", "Up to 9 eV, the mean ε₂, smoothed by 0.1 eV, has 5 peaks, of which the lowest in energy and the most prominent are 4.9 at 3.0 eV, 1.3 at 3.9 eV, 1.2 at 4.8 eV and 1.0 at 5.4 eV.", "The mean index rises by 0.2363 from 656 to 486 nm, for an Abbe number of 4.1, which doesn't count, since the crystal absorbs at or near those wavelengths.", "Sunlight (AM1.5G) offers 6.9 mA/cm² above the band gap of 2.44 eV, of which a film 500 nm thick on a mirror, with no reflection at its front, absorbs 3.7. With only the radiative loss of a perfect absorber with that gap, a film's efficiency would be 7.3%. That is as uncertain as the absorption near the edge.", "The shift exceeds the gap that it corrects, so the strength of the absorption near the edge is uncertain. Where that absorption is strong, the index is uncertain too, even at long wavelengths. In a magnet one shift for all transitions is crude, and those within an ion's own shell, which colour many such crystals, are missing.", "The remaining notes are on the crystal's structure and ground state.", "The magnetic order is undecided, since the lowest states are too close to rank with confidence."]}, "run_times": {"this_property": ["HSE06 single point with band energies (28 atoms, 8 k-points, bands at 6 k-points, spin-polarised): 2.8 min on 32 vCPUs (Intel Xeon).", "r²SCAN+rVV10 single point with independent-particle optics (28 atoms, 60 k-points, 30-point k-mesh for the optics, 271 bands, k·p interpolation between the k-points, spin-polarised): 4.1 min on 16 vCPUs (Intel Xeon).", "r²SCAN+rVV10 single point with independent-particle optics (28 atoms, 60 k-points, 1 k-point for the optics, 44 empty bands, spin-polarised): 2.4 min on 16 vCPUs (Intel Xeon).", "Together these used 3.2 vCPU-hours."]}}